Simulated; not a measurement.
{"step": "cyclo[CH(O)CHCHCHCH]* → CHCHCHCHCHO*", "face": "Cu(111)", "about": "Part of a network of reactions for the thermal atomic layer deposition of Cu on itself. The slab was cut from the crystal at rev-vdW-DF2's lattice (a = 3.608 Å), and is 6.2 Å thick, with its lowest 50% of atoms held. In rev-vdW-DF2's tests of this slab with Cl, CO and an adatom, a finer k-mesh than the energies' moved an energy of adsorption by up to 0.02 eV (1.4%), a wider cell (where the site was the same) by 0.03 eV (2.2%), and more held layers by 0.04 eV (3.0%), where the percentages are of those energies' mean size.", "method": "Plane-wave PAW DFT in our DFT code. rev-vdW-DF2 made the structures and vibrations, from starts that learned potentials proposed, and r²SCAN+rVV10, optB88-vdW and RPBE are single points on those structures. optB88-vdW is close kin to rev-vdW-DF2, so their agreement shows little, and RPBE has no dispersion, so it binds large fragments too weakly. A star marks what is adsorbed. Each fragment is alone in its cell on a clean face, where a film that grows is crowded and rough. Energies are electronic, with no zero-point energy unless they say so. The slab is Cu64, with its lowest 32 atoms held, in a cell of 0.90 nm² by 22.5 Å, with a dipole correction. Its k-mesh is 2×2 shifted for structures and 4×4 shifted for energies, which are extrapolated from a Gaussian smearing of 0.2 eV. Each energy had a search for lower electronic states. rev-vdW-DF2's also tested for a magnet, and the other methods have spin only where it found one. Wavenumbers are with the slab held still, so by the reduced mass the stretch of a bond to one of its atoms is too low, by up to about half where that atom is much the lighter. Reactants and products are each at their lowest found, and apart, from runs that aren't among those timed here. Atoms count as bonded within 1.22 times the sum of their covalent radii plus 0.1 Å, and hollows of different stacking aren't told apart.", "search": "The learned potential PET-MAD began 18 scans and 40 guesses with the bonds half made, and refined the lowest, which it also tried at 24 other places. Another learned potential climbed from 32 copies of the lowest tops. DFT tried 4 of the lowest paths, and a lower one may exist. Moves between sites and conformers are taken to be faster than the step. One calculator jumped between all these structures, which is the likely cause of any warning on its trajectory's energy.", "known_errors": ["Against 15 barriers of small molecules on Ru, Rh, Ir and NiAl, derived from measurements (three are those of functionals that match molecular beams, one of them RPBE), the mean absolute error was 0.41 eV (46% of the mean size) in rev-vdW-DF2, 0.50 (55%) in r²SCAN+rVV10, 0.35 (39%) in optB88-vdW and 0.16 (18%) in RPBE. On average rev-vdW-DF2 put the 7 from the gas 0.56 eV (77%) too low, the 5 splittings on the surface 0.29 eV (31%) too low and the 3 recombinations 0.28 eV (22%) too high. In rev-vdW-DF2, 29 differences between them of over 0.2 eV (0.87 on average) were 58% off, and 86% had the right sign. So rev-vdW-DF2 missed our pass mark (0.2 eV and 25%, with differences under 50% off and 85% right in sign). RPBE met it. Trends between faces are barely tested. No measured case had a halogen, a precursor or a large ligand, or was on Mo or a silicide.", "A random 162 steps were searched again on PET-MAD alone, about three times as hard and from another seed. In rev-vdW-DF2 its top was over 0.1 eV lower (about 14% of a typical barrier) in 24, and that much higher in 11. Only 10 of the lower ones were converged saddles that lead to the products, and those were at most 0.5 eV lower.", "As a test of the program alone, VASP made r²SCAN+rVV10 single points on the same structures for 1099 steps of smaller fragments without spin. Its barriers differed from our DFT code's by a mean 0.004 eV (0.6% of their mean size), and by at most 0.03."], "outcome": "The top is a saddle that was converged on DFT's forces, with a negative curvature along its mode. DFT relaxations from its two sides gave the structures before and after it. Those could stop at 0.05 eV/Å, so either may be a shelf and no true minimum.", "top_above_the_reactants_eV": {"rev-vdW-DF2": 0.77, "r²SCAN+rVV10": 0.77, "optB88-vdW": 0.78, "RPBE": 0.76, "range": "0.02 eV, 3% of their mean size (0.01 eV without RPBE)"}, "reaction_energy_eV": {"rev-vdW-DF2": 0.16, "r²SCAN+rVV10": 0.06, "optB88-vdW": 0.16, "RPBE": 0.09, "range": "0.10 eV, 85% of their mean size (0.10 eV without RPBE)", "signs": "agree"}, "rates": {"about": "By transition-state theory, at kT/h over the highest in free energy of the top and the two sides, with no tunnelling, diffusion or count of equivalent paths. Where two fragments meet, a constant is per site, and is to be multiplied by both coverages. The adsorbate's atoms vibrate harmonically on a rigid slab, with imaginary modes and those under 50 cm⁻¹ raised to that, which understates the entropy of what is loosely bound.", "°C": [200, 300, 400], "forward": {"rev-vdW-DF2_zero_point_change_to_the_top_eV": -0.07, "rev-vdW-DF2_prefactor_over_the_top_at_300_°C_per_s": "9.0e+12", "log10_rate_constant_per_s": {"rev-vdW-DF2": [5.4, 6.8, 7.8], "r²SCAN+rVV10": [5.5, 6.8, 7.8], "optB88-vdW": [5.3, 6.7, 7.7], "RPBE": [5.5, 6.9, 7.8], "range": [0.2, 0.2, 0.1], "range_without_RPBE": [0.2, 0.1, 0.1]}}, "backward": {"rev-vdW-DF2_zero_point_change_to_the_top_eV": 0.0, "rev-vdW-DF2_prefactor_over_the_top_at_300_°C_per_s": "4.4e+12", "log10_rate_constant_per_s": {"rev-vdW-DF2": [6.1, 7.3, 8.1], "r²SCAN+rVV10": [5.1, 6.4, 7.3], "optB88-vdW": [6.0, 7.2, 8.0], "RPBE": [5.5, 6.7, 7.6], "range": [1.0, 0.9, 0.8], "range_without_RPBE": [1.0, 0.9, 0.8]}}}, "in_rev-vdW-DF2": {"apart": {"cyclo[CH(O)CHCHCHCH]*": "O to 2 Cu; C to 1 Cu (×3)", "CHCHCHCHCHO*": "C to 3 Cu; C to 1 Cu (×2); O to 1 Cu"}, "along_the_path": {"before": {"eV_against_the_top_on_the_structures_mesh": -0.7, "parting_C2–C4_Å": 1.53, "bonded": "O to 2 Cu; C to 1 Cu (×3)"}, "top": {"eV_against_the_top_on_the_structures_mesh": 0.0, "parting_C2–C4_Å": 2.15, "bonded": "O to 1 Cu; C to 2 Cu; C to 1 Cu (×2)"}, "after": {"eV_against_the_top_on_the_structures_mesh": -0.27, "parting_C2–C4_Å": 2.96, "bonded": "O to 1 Cu; C to 3 Cu; C to 1 Cu (×2)"}}, "at_the_top": {"bonds_to_the_slab_Å": {"O1–Cu(s)": [2.03], "C4–Cu(s)": [2.05, 2.28], "C6–Cu(s)": [2.14], "C10–Cu(s)": [2.19]}, "own_bonds_Å": {"O1–C2": 1.29, "C4–C6": 1.42, "C6–C8": 1.44, "C2–C10": 1.48, "C8–C10": 1.39}, "bader_charge_e": -0.72, "bader_charges_e": {"O1": -1.13, "C2": 0.77, "C4": -0.32, "C6": -0.11, "C8": -0.07, "C10": -0.12}, "work_function_eV": {"clean": 5.02, "with_it": 4.15}, "d_band_centre_of_the_bonded_atoms_when_clean_eV": -2.44, "largest_move_of_a_slab_atom_Å": 0.14, "wavenumbers_cm-1": "305i 62 82 118 183 250 288 357 377 464 543 568 712 733 753 853 855 892 967 985 1058 1075 1159 1263 1296 1342 1371 1435 2870 2937 3031 3049 3072", "structure_Å": "O1 0.00 0.00 1.89; C2 -1.18 -0.19 2.39; H3 -1.21 -0.74 3.35; C4 -2.49 -1.77 1.75; H5 -2.36 -2.78 2.18; C6 -3.66 -1.09 2.16; H7 -4.50 -1.60 2.66; C8 -3.56 0.34 2.27; H9 -4.42 0.97 2.51; C10 -2.25 0.82 2.23; H11 -2.00 1.87 2.44; Cu(s) -0.06 0.86 0.06; Cu(s) -1.41 -1.43 0.04; Cu(s) -3.98 -1.40 0.07; Cu(s) -2.69 0.94 0.08"}}, "run_times": ["a search for a fragment's poses with the learned potential PET-MAD (75 atoms): 860 s on 16 vCPUs (Intel Xeon).", "a search for a step's saddles with the learned potential PET-MAD (75 atoms): 650 s on 16 vCPUs (Intel Xeon).", "rev-vdW-DF2 search for a saddle and its ends in our DFT code, with the learned potential PET-MAD choosing the steps, 2 runs (75 atoms): 1,113 to 2,255 s each on 16 vCPUs (AMD EPYC, Intel Xeon).", "rev-vdW-DF2 relaxation of a slab in our DFT code (64 atoms): 33 s on 16 vCPUs (AMD EPYC).", "rev-vdW-DF2 single point on a slab in our DFT code, with a search for lower electronic states, 3 runs (64 to 75 atoms): 61 to 485 s each on 16 vCPUs (AMD EPYC, Intel Xeon).", "r²SCAN+rVV10 single point on a slab in our DFT code, with a search for lower electronic states, 2 runs (64 to 75 atoms): 156 to 253 s each on 16 vCPUs (AMD EPYC, Intel Xeon).", "optB88-vdW single point on a slab in our DFT code, with a search for lower electronic states, 2 runs (64 to 75 atoms): 51 to 194 s each on 16 vCPUs (AMD EPYC, Intel Xeon).", "RPBE single point on a slab in our DFT code, with a search for lower electronic states, 2 runs (64 to 75 atoms): 42 to 61 s each on 16 vCPUs (AMD EPYC).", "searches for saddles and their ends with a learned potential, and not DFT (75 atoms): 12 s on one shared H100.", "rev-vdW-DF2 force constants of an adsorbate by finite differences in our DFT code, 2 runs (75 atoms): 387 to 577 s each on 16 vCPUs (AMD EPYC)."]}